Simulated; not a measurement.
{"formula": "Nd4InSbS9", "space_group": "P4_32_12", "property": "a calculation that gave no result", "of": "relaxed structure and ground state", "method": {"name": "B3LYP", "program": "The DFT code and perhaps 0.2.0", "in_general": "The crystal is relaxed with density functional theory in a plane-wave PAW code, using B3LYP, a hybrid functional that was fitted to molecules, with a fifth of exact exchange, with spin. DFT starts from a learned potential's guess (PET-MAD or PET-OMat) where that lies near the starting structure, and from the starting structure too where the guess goes far. A few collinear magnetic orders are tried wherever a moment survives, and the relaxation keeps the starting symmetry unless such an order lowers it. All this is at 0 K, for perfectly ordered crystals, without zero-point energy, spin–orbit coupling, a Hubbard U or long-range dispersion forces. Here r²SCAN relaxes each crystal first and searches its magnetic orders. B3LYP then relaxes it again on a coarser k-mesh, and its energy is corrected to the usual mesh by the change that r²SCAN shows between the two. In HSE06, where we tested it, that leaves an error of about 2 meV per atom in an insulator, and up to 20 in a metal. Where both functionals give a crystal no moments and a gap of over 0.15 eV, and r²SCAN shows that the coarser mesh displaces its structure, that is corrected in the same way."}, "notes": ["Its times may leave out other runs that it had begun."], "structure": {"relaxed_in": null, "starting_structure": "a measured one from the Crystallography Open Database", "before_relaxation": {"space_group": "P4_32_12", "cell": {"a": 10.072, "c": 27.829}, "sites": [["Nd", "8b", 0.0016, 0.233, 0.3007], ["Nd", "8b", 0.0103, 0.3494, 0.4472], ["Nd", "8b", 0.0562, 0.7277, 0.5924], ["Nd", "8b", 0.0597, 0.2756, 0.5883], ["In", "8b", 0.013, 0.7957, 0.4531], ["Sb", "8b", 0.0092, 0.1414, 0.8054], ["S", "4a", 0.193, 0.193, 0], ["S", "4a", 0.8165, 0.8165, 0], ["S", "8b", 0.001, 0.4967, 0.7814], ["S", "8b", 0.0036, 0.6021, 0.401], ["S", "8b", 0.0047, 0.9904, 0.3989], ["S", "8b", 0.0099, 0.1771, 0.7112], ["S", "8b", 0.02, 0.812, 0.7003], ["S", "8b", 0.1766, 0.7015, 0.8736], ["S", "8b", 0.1899, 0.2981, 0.372], ["S", "8b", 0.1975, 0.7934, 0.9943]]}}, "notes_on_the_results": {"notes": ["It was stopped before it finished."]}, "run_times": {"this_calculation": ["The learned potential PET-OMat, first guess at the structure, which DFT may not use (120 atoms): 18 s on 4 vCPUs (Intel Xeon).", "r²SCAN single point, 2 runs (120 atoms): 3.6 min (16 k-points) and 5.8 min (9 k-points, spin-polarised) on 16 vCPUs (Intel Xeon).", "r²SCAN relaxation (120 atoms, 9 k-points, 7 steps): 5.9 min on 16 vCPUs (Intel Xeon).", "B3LYP relaxation, unfinished (120 atoms, 2 k-points): 10 h on 32 vCPUs (Intel Xeon).", "Together these used 324 vCPU-hours."]}}